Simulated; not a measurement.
{"formula": "MnB4", "space_group": "Pnnm", "property": "lattice thermal conductivity", "of": {"temperature_K": 600}, "method": {"name": "the phonons' Boltzmann equation with three-phonon, four-phonon and isotope scattering but none by electrons or spins, and wave-like tunnelling between branches, on forces from r²SCAN", "program": "The DFT code, phono3py 4.13 and FourPhonon 1.3, with our own scripts for the force constants", "known_error": "In our test on six metals, against the lattice's part in published calculations that have the electrons' scattering, three came within 15% and three were about 2 to 4 times too high, and four carbides and nitrides that we checked for their high values were 4 to 9 times too high."}, "notes": ["The conductivity is a mean over directions, for the perfect lattice as it is at 0 K, whether or not that survives to this temperature.", "The force constants were fitted to the forces in 64 randomly displaced supercells, without the long-range forces of Born charges, which need a gap.", "The forces are those of its antiferromagnetic order at 0 K. Heat that the spins carry is left out, and so is their scattering of phonons.", "In r²SCAN the crystal has no gap, or one of under 0.1 eV. Heat that electrons carry, which is most of a good metal's, is left out, and so is their scattering of phonons. In our test, InAs, InSb and black phosphorus, whose calculated gaps are under 0.1 eV, came within 13% of their measured conductivities. Cu, TiC and θ-TaN came within 15% of the lattice's part in published calculations that have that scattering, but W was 4 times as high. Al was about 2 to 3.5 times as high as published even without it.", "The strongest bonds set the cubic forces' share, which says little of a loosely held atom.", "The carriers' medians are weighted by the heat that each mode carries, and that of the free path needn't be the product of the other two. These medians follow whichever modes still carry the heat, so more scattering can raise them.", "Branches are counted from the lowest at each wavevector.", "The phonons' mesh has 945 wavevectors, and a listed mode's share of the heat is that of all its equivalent wavevectors together. The modes nearest Γ also stand for the longer waves that the mesh misses, so their shares, and those of the lowest frequencies, depend on the mesh.", "Tunnelling between branches is in the conductivity, and is left out of the shares of the heat and of the medians. Tunnelling isn't calculated again for any figure in grains, with one isotope or without four-phonon scattering.", "The grains' walls are taken to scatter every phonon.", "The heat capacity and the diffusivity too are the vibrations' alone.", "The supercells' electrons are smeared by 0.2 eV, which weakens any anomaly that comes from the Fermi surface.", "Wavevectors q are in the reciprocal axes of the conventional cell.", "The remaining notes are on the crystal's structure and ground state.", "r²SCAN can give a metal moments that are too large, or that the real one lacks, and can choose the wrong order."], "values": {"conductivity_W_per_m_K": 27, "conductivity_by_axis_W_per_m_K": {"a": 23, "b": 32, "c": 26}, "isotopically_pure_conductivity_W_per_m_K": 28, "conductivity_in_100_nm_grains_W_per_m_K": 18, "lattice_thermal_diffusivity_mm2_per_s": 5.5, "isochoric_heat_capacity_MJ_per_m3_K": 4.85, "heat_carriers": {"median_free_path_nm": 37, "median_speed_km_per_s": 6.6, "median_lifetime_ps": 5.9, "percent_of_heat_capacity_that_carries_half_the_heat": 1.1}, "frequency_below_which_heat_is_carried_cm-1": {"50%": 178, "90%": 408}, "percent_of_heat_by_frequency_cm-1": {"0 to 100": 20, "100 to 200": 38, "200 to 300": 23, "300 to 400": 8, "400 to 500": 4, "500 to 600": 4, "over 600": 2}, "percent_of_heat_by_branch": {"1": 27, "2": 24, "3": 28, "4": 4, "5": 4, "6": 2, "7 to 30": 11}, "modes_that_carry_the_most_heat": [{"branch": 3, "at": "q = (0, 0, 1/15)", "equivalent_wavevectors": 2, "frequency_cm-1": 81, "speed_km_per_s": 10, "lifetime_ps": 42, "percent_of_heat": 3.4}, {"branch": 3, "at": "q = (0, 1/7, 0)", "equivalent_wavevectors": 2, "frequency_cm-1": 124, "speed_km_per_s": 14, "lifetime_ps": 18, "percent_of_heat": 3.1}, {"branch": 3, "at": "q = (0, 1/7, 1/15)", "equivalent_wavevectors": 4, "frequency_cm-1": 144, "speed_km_per_s": 12, "lifetime_ps": 11, "percent_of_heat": 2.5}, {"branch": 3, "at": "q = (1/9, 1/7, 0)", "equivalent_wavevectors": 4, "frequency_cm-1": 145, "speed_km_per_s": 12, "lifetime_ps": 10, "percent_of_heat": 2.2}, {"branch": 3, "at": "q = (1/9, 1/7, 1/15)", "equivalent_wavevectors": 8, "frequency_cm-1": 164, "speed_km_per_s": 11, "lifetime_ps": 6.8, "percent_of_heat": 2.2}, {"branch": 1, "at": "q = (1/9, 0, 1/15)", "equivalent_wavevectors": 4, "frequency_cm-1": 75, "speed_km_per_s": 6.6, "lifetime_ps": 34, "percent_of_heat": 2.1}, {"branch": 3, "at": "q = (1/9, 0, 0)", "equivalent_wavevectors": 2, "frequency_cm-1": 88, "speed_km_per_s": 11, "lifetime_ps": 20, "percent_of_heat": 1.9}, {"branch": 1, "at": "q = (1/9, 1/7, 1/15)", "equivalent_wavevectors": 8, "frequency_cm-1": 98, "speed_km_per_s": 6.7, "lifetime_ps": 15, "percent_of_heat": 1.8}], "heat_capacity_weighted_anharmonic_linewidth_percent_of_frequency": 0.97, "cubic_forces_at_classical_thermal_displacements_percent_of_harmonic": 18, "four_phonon_percent_of_heat_carrying_phonons_scattering": 9, "tunnelling_percent_of_conductivity": 1}, "structure": {"cell": {"a": 4.594, "b": 5.336, "c": 2.938}, "sites": [["Mn", "2a", 0, 0, 0], ["B", "4g", 0.1666, 0.3691, 0], ["B", "4g", 0.2345, 0.6835, 0]], "relaxed_in": "r²SCAN", "starting_structure": "a calculated one from the Materials Project"}, "ground_state": {"method": "r²SCAN", "program": "dft", "energy_above_hull_meV_per_atom": 0, "magnetic_order": "antiferromagnetic"}, "notes_on_the_results": {"notes": ["The conductivity would be 13% higher without four-phonon scattering, and unchanged in the relaxation-time approximation.", "Our own correction for the longest sound waves, which phono3py's mesh samples poorly, gives 12% of the conductivity.", "A separate calculation of its harmonic spectrum, by frozen waves, found no imaginary mode at its own wavevectors.", "The remaining notes are on the crystal's structure and ground state.", "The crystal's relaxation began in space group P2_1/c with 20 atoms in the primitive cell, and ended within 0.03 Å of the higher symmetry of space group Pnnm."]}, "run_times": {"this_property": ["Drawing of randomly displaced supercells: 3 s on 4 vCPUs (AMD EPYC).", "r²SCAN single point, 68 runs (spin-polarised): from 72 s (60 atoms, 45 k-points) to 16 min (100 atoms, 50 k-points) on 16 vCPUs, summing to 4.4 h.", "phono3py and FourPhonon, phonon Boltzmann transport with three-phonon scattering and randomly sampled four-phonon processes, after a fit of force constants to given forces (10 atoms, 945 three-phonon q-points): 3.7 min on 16 vCPUs (AMD EPYC).", "Together these used 71 vCPU-hours."]}}